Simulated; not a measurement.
{"formula": "C3H11AlOSi", "space_group": "C2/c", "property": "band gap under pressure", "method": {"name": "r²SCAN+rVV10, from cells of slightly less and more volume with the shape and atoms relaxed, at 0 K", "program": "dft", "known_error": "In our tests of r²SCAN on nine mostly stiff crystals without moments, the gap's dE/d ln V was on average 1.0 eV from the measured one and its dE/dP 7 meV per GPa, though a soft crystal's error per GPa can be many times that."}, "notes": ["Its molecules, chains or layers are only weakly bound to one another, so the modulus, and any slope per GPa, is rough.", "The remaining notes are on the crystal's structure and ground state.", "The gap in r²SCAN+rVV10 is typically 20 to 30% too narrow, by our tests."], "caution": "Some of these results are doubtful; see the notes after them.", "structure": {"cell": {"a": 19.071, "b": 7.558, "c": 9.619, "beta": 99.14}, "sites": [["Al", "8f", 0.0052, 0.1253, 0.1105], ["H", "8f", 0.0331, 0.3202, 0.0927], ["H", "8f", 0.0587, 0.1064, 0.291], ["H", "8f", 0.0707, 0.3642, 0.7894], ["H", "8f", 0.1038, 0.1744, 0.8856], ["H", "8f", 0.1127, 0.4463, 0.5078], ["H", "8f", 0.1621, 0.3438, 0.8519], ["H", "8f", 0.155, 0.2901, 0.4124], ["H", "8f", 0.1842, 0.1157, 0.2344], ["H", "8f", 0.2035, 0.3969, 0.5605], ["H", "8f", 0.207, 0.0682, 0.0674], ["H", "8f", 0.249, 0.0472, 0.7174], ["Si", "8f", 0.1288, 0.1655, 0.639], ["C", "8f", 0.1147, 0.2699, 0.8068], ["C", "8f", 0.1519, 0.3397, 0.5178], ["C", "8f", 0.1985, -0.0094, 0.6672], ["O", "8f", 0.0529, 0.0689, 0.5619]], "relaxed_in": "r²SCAN+rVV10", "starting_structure": "a measured one from the Crystallography Open Database"}, "values": {"gap_slope_with_pressure_meV_per_GPa": 293, "gap_slope_with_log_volume_eV": -2.09, "least_direct_gap_slope_with_log_volume_eV": -1.88, "hydrostatic_bulk_modulus_GPa": 7.1}, "ground_state": {"method": "r²SCAN+rVV10", "program": "dft", "energy_above_hull_meV_per_atom": 81, "band_gap_eV": 5.72, "magnetic_order": "none"}, "notes_on_the_results": {"notes": ["With 2% less and more volume (steps of 0.02 in ln V), and the shape and atoms relaxed, the pressure changes by +0.15 and −0.13 GPa, which is a bulk modulus of 7.1 GPa. Each 1% of volume changes a by 0.12%, b by 0.78% and c by 0.14%, and the angles too.", "The r²SCAN+rVV10 gap changes by +42 meV when squeezed and by −42 meV when stretched, so dE/d ln V is −2.09 eV and dE/dP is 293.3 meV per GPa.", "The least direct gap changes by +38 meV when squeezed and by −38 meV when stretched, so its dE/d ln V is −1.88 eV and its dE/dP is 265.1 meV per GPa.", "Its elastic constants didn't settle whether the structure is mechanically stable, and these results are for it with its symmetry kept.", "The remaining notes are on the crystal's structure and ground state.", "Its volume ends 7% smaller than in the measured structure from which it began. The calculation leaves out thermal and zero-point expansion."]}, "run_times": {"this_property": ["r²SCAN+rVV10 relaxation in a fixed cell, 7 runs (68 atoms, 64 k-points): from 20 s (4 steps) to 51 s (8 steps) on 16 vCPUs (AMD EPYC), summing to 3.7 min.", "r²SCAN+rVV10 single point with band energies, 3 runs (68 atoms, 15 k-points): from 10 s to 16 s (both of those: bands at 28 k-points) on 16 vCPUs (AMD EPYC), summing to 39 s.", "Together these used 70 vCPU-minutes."]}}